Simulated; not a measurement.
{"series": "RhCl(CO)2* + O* → RhCl(CO)* + CO2*, on the clean faces of conductors", "what_changes": "the face", "about": "These values are gathered from the members' own records, and the series may have further members that aren't given here. A pair of members is compared in the methods that have both. The methods disagree on it if two put it in opposite orders, each by more than any stated margin, and it's otherwise too close to tell if one is within that margin. Signs are counted likewise. A percentage is null where the mean size is within the margin. Agreement between methods doesn't show that they're right.", "quantities": [{"quantity": "the reaction's energy, in eV", "methods_and_checks": ["Plane-wave PAW DFT. rev-vdW-DF2 made the structures and vibrations, from starts that learned potentials proposed, and r²SCAN+rVV10, optB88-vdW and RPBE are single points on those structures. optB88-vdW is close kin to rev-vdW-DF2, so their agreement shows little, and RPBE has no dispersion, so it binds large fragments too weakly. A star marks what is adsorbed. Each fragment is alone in its cell on a clean face, where a film that grows is crowded and rough. Energies are electronic, with no zero-point energy unless they say so. Against 9 binding energies of H, O and small molecules on Ru, Rh and Ir, derived from measurements, the mean absolute error was 0.33 eV (29% of the mean size) in rev-vdW-DF2, 0.49 (43%) in r²SCAN+rVV10, 0.33 (29%) in optB88-vdW and 0.29 (25%) in RPBE. In rev-vdW-DF2, all of them were too strong. RPBE's error is mostly that of NH₃ and two alkanes, which it binds too weakly or not at all. In rev-vdW-DF2, 7 differences between them of over 0.2 eV (0.61 on average) were 25% off, and 100% had the right sign. So rev-vdW-DF2 missed our pass mark (0.2 eV and 25%, with differences under 50% off and 85% right in sign). Trends between faces are barely tested. No measured case had a halogen, a precursor or a large ligand, or was on Mo or a compound. In all 26 whole reactions that were checked against tabulated enthalpies (of metal halides, carbonyls and RuO₄), all four methods put the way from the gaseous precursor to the film too far uphill, by a mean 1.6 to 1.9 eV a molecule (47% to 57% of the mean size). Their spread doesn't show this error, and how it's shared among the steps is unknown."], "members": [{"member": "Rh(100)", "rev-vdW-DF2": 0.33, "r²SCAN+rVV10": 0.3, "optB88-vdW": 0.36, "RPBE": 0.35}, {"member": "Rh(111)", "rev-vdW-DF2": 0.55, "r²SCAN+rVV10": 0.75, "optB88-vdW": 0.48, "RPBE": -0.08}, {"member": "Rh(211)", "rev-vdW-DF2": 0.11, "r²SCAN+rVV10": -0.09, "optB88-vdW": 0.21, "RPBE": 0.44}], "agreement": {"margin": 0.05, "all methods but RPBE": {"on_each_member's_sign": {"agree": 2, "disagree": 1}, "on_each_pair's_order": {"agree": 3, "disagree": 0}}, "all methods": {"on_each_member's_sign": {"agree": 1, "disagree": 2}, "on_each_pair's_order": {"agree": 0, "disagree": 3}}, "r²SCAN+rVV10 against rev-vdW-DF2": {"on_each_member's_sign": {"agree": 2, "disagree": 1}, "on_each_pair's_order": {"agree": 3, "disagree": 0}, "mean_difference": -0.01, "mean_absolute_difference_as_percent_of_the_mean_size": 43.4, "mean_absolute_difference_in_changes_between_members_as_percent_of_their_mean_size": 90.9}, "optB88-vdW against rev-vdW-DF2": {"on_each_member's_sign": {"agree": 3, "disagree": 0}, "on_each_pair's_order": {"agree": 3, "disagree": 0}, "mean_difference": 0.02, "mean_absolute_difference_as_percent_of_the_mean_size": 20.2, "mean_absolute_difference_in_changes_between_members_as_percent_of_their_mean_size": 38.6}, "RPBE against rev-vdW-DF2": {"on_each_member's_sign": {"agree": 2, "disagree": 1}, "on_each_pair's_order": {"agree": 0, "disagree": 3}, "mean_difference": -0.0933, "mean_absolute_difference_as_percent_of_the_mean_size": 99.0, "mean_absolute_difference_in_changes_between_members_as_percent_of_their_mean_size": 218.2}}}, {"quantity": "the barrier, as the rise from the reactants to the highest of them, the top and the products, in eV", "methods_and_checks": ["Plane-wave PAW DFT. rev-vdW-DF2 made the structures and vibrations, from starts that learned potentials proposed, and r²SCAN+rVV10, optB88-vdW and RPBE are single points on those structures. optB88-vdW is close kin to rev-vdW-DF2, so their agreement shows little, and RPBE has no dispersion, so it binds large fragments too weakly. A star marks what is adsorbed. Each fragment is alone in its cell on a clean face, where a film that grows is crowded and rough. Energies are electronic, with no zero-point energy unless they say so. Against 15 barriers of small molecules on Ru, Rh, Ir and NiAl, derived from measurements (three are those of functionals that match molecular beams, one of them RPBE), the mean absolute error was 0.41 eV (46% of the mean size) in rev-vdW-DF2, 0.50 (55%) in r²SCAN+rVV10, 0.35 (39%) in optB88-vdW and 0.16 (18%) in RPBE. On average rev-vdW-DF2 put the 7 from the gas 0.56 eV (77%) too low, the 5 splittings on the surface 0.29 eV (31%) too low and the 3 recombinations 0.28 eV (22%) too high. In rev-vdW-DF2, 29 differences between them of over 0.2 eV (0.87 on average) were 58% off, and 86% had the right sign. So rev-vdW-DF2 missed our pass mark (0.2 eV and 25%, with differences under 50% off and 85% right in sign). RPBE met it. Trends between faces are barely tested. No measured case had a halogen, a precursor or a large ligand, or was on Mo or a silicide. In all 26 whole reactions that were checked against tabulated enthalpies (of metal halides, carbonyls and RuO₄), all four methods put the way from the gaseous precursor to the film too far uphill, by a mean 1.6 to 1.9 eV a molecule (47% to 57% of the mean size). Their spread doesn't show this error, and how it's shared among the steps is unknown."], "members": [{"member": "Rh(100)", "rev-vdW-DF2": 1.31, "r²SCAN+rVV10": 1.43, "optB88-vdW": 1.29, "RPBE": 1.3}, {"member": "Rh(111)", "r²SCAN+rVV10": 1.86, "optB88-vdW": 1.6, "RPBE": 1.54}, {"member": "Rh(211)", "rev-vdW-DF2": 1.18, "r²SCAN+rVV10": 1.24, "optB88-vdW": 1.16, "RPBE": 1.25}]}]}